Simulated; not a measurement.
{"formula": "RaCr2(P2O7)2", "space_group": "P-1", "property": "magnetic ordering temperature, exchange couplings and magnons", "method": {"name": "r²SCAN+U (U = 1 eV on Cr) fit to collinear orders' energies, with a classical Monte Carlo", "program": "The DFT code and UppASD 6.0.2", "known_error": "On oxides and fluorides with a U it was mostly too low, and came within a quarter of the measured ordering temperature for 7 of 9 in our first test but only 1 of 11 in a second, where it gave 0.1 to 2 times the measured one, and it was far too high for a ferromagnetic iodide."}, "notes": ["These values belong to the calculated collinear order, which may well not be the real one, and another order would have others.", "The couplings are from the energies of collinear orders, with the relaxed crystal held. 25 runs were made, in cells of up to 42 atoms. The k-meshes have 18 to 45 points.", "The model leaves out anisotropy, which can hold a collinear order against a small gain.", "The Curie–Weiss temperature is much rougher than an ordering temperature, and can have the wrong sign where couplings compete.", "A coupling's neighbours are the number of such pairs that an atom of its first site has, on average.", "With the same couplings, quantum spins S would have mean-field and Curie–Weiss temperatures (S + 1)/S times as large as these classical ones.", "With a U the couplings and magnons may still be too strong. Classical spins order too low, which can hide that in the temperature.", "The values leave out spin–orbit coupling.", "The remaining notes are on the crystal's structure and ground state.", "Nearly all the compounds of Ra from which the hull is built are copies of like elements' compounds, so a missing competing phase is likelier than usual.", "In our tests on oxides, the gap in r²SCAN with a U missed measured ones by 0.5 eV on average, and was about as often too wide as too narrow.", "r²SCAN+U can choose the wrong magnetic order, or give one to a crystal that really has none."], "caution": "Some of these results are doubtful; see the notes after them.", "structure": {"cell": {"a": 6.19, "b": 6.234, "c": 7.88, "alpha": 96.83, "beta": 101.27, "gamma": 105.3}, "sites": [["Ra", "1a", 0, 0, 0], ["Cr", "2i", 0.376, 0.6889, 0.2287], ["P", "2i", 0.1814, 0.4636, 0.8051], ["P", "2i", 0.4873, 0.2459, 0.336], ["O", "2i", 0.0675, 0.6764, 0.268], ["O", "2i", 0.2198, 0.6356, 0.9709], ["O", "2i", 0.2544, 0.6077, 0.6591], ["O", "2i", 0.324, 0.3649, 0.2404], ["O", "2i", 0.3269, 0.302, 0.8319], ["O", "2i", 0.4346, 0.0167, 0.2195], ["O", "2i", 0.4727, 0.2359, 0.5222]], "relaxed_in": "r²SCAN+U (U = 1 eV on Cr)", "starting_structure": "a guess, made by putting other elements into another crystal's structure, with its cell estimated from like compounds, by learned potentials and a fit to DFT's volumes"}, "values": {"neel_temperature_K": null, "mean_field_temperature_K": null, "curie_weiss_temperature_K": 2.0, "model_keeps_the_order": false, "magnon_bandwidth_meV": null, "mean_spins_with_what_they_induce_μB": {"Cr": 3.0}, "chief_couplings": [{"pair": "Cr–Cr", "distance_Å": 4.79, "neighbours": 1, "spins": "opposed", "J_meV": 0.09}, {"pair": "Cr–Cr", "distance_Å": 5.08, "neighbours": 1, "spins": "opposed", "J_meV": 0.09}, {"pair": "Cr–Cr", "distance_Å": 5.1, "neighbours": 1, "spins": "opposed", "J_meV": -0.13}, {"pair": "Cr–Cr", "distance_Å": 5.28, "neighbours": 1, "spins": "opposed", "J_meV": -1.03}, {"pair": "Cr–Cr", "distance_Å": 5.72, "neighbours": 1, "spins": "opposed", "J_meV": 0.0}, {"pair": "Cr–Cr", "distance_Å": 6.19, "neighbours": 2, "spins": "parallel", "J_meV": 0.42}, {"pair": "Cr–Cr", "distance_Å": 6.23, "neighbours": 2, "spins": "parallel", "J_meV": 0.34}, {"pair": "Cr–Cr", "distance_Å": 7.06, "neighbours": 1, "spins": "opposed", "J_meV": -0.05}, {"pair": "Cr–Cr", "distance_Å": 7.48, "neighbours": 1, "spins": "opposed", "J_meV": -0.01}, {"pair": "Cr–Cr", "distance_Å": 7.54, "neighbours": 2, "spins": "parallel", "J_meV": 0.0}, {"pair": "Cr–Cr", "distance_Å": 7.77, "neighbours": 1, "spins": "opposed", "J_meV": 0.0}, {"pair": "Cr–Cr", "distance_Å": 7.88, "neighbours": 2, "spins": "parallel", "J_meV": 0.02}, {"pair": "Cr–Cr", "distance_Å": 9.02, "neighbours": 2, "spins": "parallel", "J_meV": 0.0}]}, "ground_state": {"method": "r²SCAN+U", "program": "dft", "energy_above_hull_meV_per_atom": 0, "magnetic_order": "antiferromagnetic"}, "notes_on_the_results": {"notes": ["They are fitted to E = −Σ J e·e over pairs of unit vectors, so a positive J favours parallel spins. There are 14 couplings, out to 9.4 Å, which take in those of longer bonds. Of the couplings, 1 is too small to tell from none, and taken as none. The fit has no separate term for 4 bonds within that reach, the shortest at 8.27 Å, so their couplings are either missing or taken in by others. The fit misses the energies by 0.00 meV per spin, where those energies span 2.6 meV per spin. One of the orders lies 0.14 meV per spin below the calculated order.", "All of one atom's couplings add up to: Cr +2.58 meV. In such a sum each counts as positive where it favours this order. In the model, parallel spins lie 1.0 meV per spin above this order, with the structure held.", "Cooled in UppASD, the model ends in another collinear order, 0.14 meV per spin below this order. That gain is 9.9% of the cooled state's energy. In that state the Cr–Cr pairs at 4.79 Å that are opposed in this order have a mean cosine of +1.00, and the Cr–Cr pairs at 5.08 Å that are opposed in this order have a mean cosine of +1.00.", "In a classical Monte Carlo (UppASD) the cooled state orders at 7.0 K, against 11 K in mean field. Since that state isn't the collinear order that was calculated, neither of its temperatures is given as a value."]}, "run_times": {"this_property": ["r²SCAN+U single point, 25 runs (spin-polarised): from 18 s to 81 s (both of those: 42 atoms, 18 k-points) on 16 vCPUs, summing to 19 min.", "UppASD, classical Heisenberg Monte Carlo temperature scan with the model's ground state (2 spins and 18 couplings per cell, supercells of some thousands of spins): 17 s on 16 vCPUs (Intel Xeon).", "Together these used 5.2 vCPU-hours."]}}